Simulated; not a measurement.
{"property": "adsorption energy beyond DFT", "adsorbate": "HNMe2", "adsorbate_name": "dimethylamine", "adsorbate_formula": "C2H7N", "surface": "α-quartz SiO₂(0001) with 9.7 geminal silanols per nm²", "series": ["Adsorption of ammonia and the methylamines on α-quartz SiO₂(0001) with 9.7 geminal silanols per nm², changing the number of methyl groups", "Adsorption of the secondary amines on α-quartz SiO₂(0001) with 9.7 geminal silanols per nm², changing the alkyl groups", "Adsorption of HNMe2 on hydroxylated SiO₂, changing its form and face", "Adsorption of HNMe2 on α-quartz SiO₂(0001), changing how the surface is ended"], "definition": "The energy of the slab with one adsorbate, less those of the relaxed clean slab and the free adsorbate, so that a negative one means binding. It has no zero-point, thermal or spin–orbit term.", "slab": "The slab was cut from the bulk crystal, with five planes of Si. Its lowest layers are held at the bulk's places, and their cut bonds are capped with OH. Its top was annealed with the learned potential PET-MAD-S 1.6, and r²SCAN+rVV10 then chose among several forms. Its cell has 35 Si, 84 O and 28 H, and one adsorbate on one side, which is 0.70 per nm².", "structures": "A value beyond DFT is from single points on r²SCAN+rVV10's lattice and structures, and not at its own minimum. The structure with the adsorbate is the lowest found in which it stays whole, from poses that learned potentials proposed. Its N is bonded to 1 H of the surface. It donates 2 hydrogen bonds.", "methods": {"RPA": "Exact exchange and the RPA's correlation on PBEsol's orbitals, with PAW, cutoffs of 570 eV for the orbitals and 200 eV for the response, and the DFT code's own corrections for that cutoff and for the mesh. It takes the whole slab, without spin, in a cell 24 Å high, with the Γ point, and the free adsorbate in a box. rSE adds renormalised single excitations.", "CCSD(T)-corrected": "The slab's value in RPA+rSE, plus CCSD(T)'s less RPA+rSE's on the slab's atoms that lie round the adsorbate, which are cut alike from the clean slab. With H on their 12 cut bonds they make a cluster of 3 separate pieces, H8O7Si3, H8O5Si3 and H4OSi. CCSD(T) is MP2, extrapolated from triple- and quadruple-zeta sets with half of the counterpoise correction, plus its difference from MP2 in the smaller set, with frozen cores, frozen natural orbitals and a tolerance of 1 meV. The sets are correlation-consistent, with diffuse functions on N and O. The cluster's RPA is extrapolated like its MP2, and its functionals take the larger set.", "the functionals": "Plane-wave PAW DFT, with a dipole correction and Gaussian smearing of 0.01 eV, extrapolated to none. r²SCAN+rVV10 relaxed the slabs at a cutoff of 570 eV with the Γ point. rev-vdW-DF2, RPBE-D3, HSE06-D3 and ωB97M-V are self-consistent single points on those structures, at 510 eV (570 for ωB97M-V). D3 is the dftd3 library's, with zero damping for RPBE and Becke–Johnson damping for HSE06. The free adsorbate is in a box, at Γ, relaxed from a conformer that the learned potential OrbMol chose. The DFT code's cutoffs are the middle of a smooth edge, and its single points have its search for lower electronic states. The slab's runs have no spin, and that with the adsorbate was tested for a magnetic state."}, "known_errors": {"beyond DFT": "Against 14 measured energies of small molecules on hydroxylated silica, CCSD(T)-corrected erred by 0.43 eV (79%) on average, nearly all by binding too strongly, which missed our marks; r²SCAN+rVV10 erred by 0.51 eV (95%) in the same cases. All but one set a powder against the best site of one patch of glass, which is a hollow or a strained Si. In tests of convergence alone, a finer mesh or a higher response cutoff moved the RPA by 0.01 eV (1%) on average. A larger cluster moved the corrected value by 0.01 eV (1%). It also keeps the difference between RPA+rSE in plane waves and in Gaussians, which was 0.02 eV (2%) on average and 0.09 eV at most.", "the functionals": "Against 14 measured energies of small molecules on hydroxylated silica, r²SCAN+rVV10 failed our check. It missed them by 0.51 eV on average (95% of their mean), mostly binding too strongly, and changes between like cases by 0.30 eV (326%). The other methods' errors in the energies were 83% in rev-vdW-DF2, 78% in RPBE-D3, 101% in HSE06-D3 and 93% in ωB97M-V. All but one of those cases set a powder against the best site of a small patch of glass, which has deep hollows and strained Si. They leave out additions across a Si–O bond, by a rule made after the first results. On quartz, the one crystal, r²SCAN+rVV10's error was 5%. In 76 adsorptions of molecules on silicon and, less often, its oxide and nitride, mostly weak ones, the mean differences from our values corrected to CCSD(T) were 8% (0.05 eV) for r²SCAN+rVV10, 10% for rev-vdW-DF2, 12% for ωB97M-V, 15% for RPBE-D3 and 17% for HSE06-D3. In 70 random cases, two searches that were at least as thorough as this one differed by over 0.05 eV in five (by up to 1.2 eV, or about 50%), and in a sixth only one of them found a minimum with the molecule whole. So a lower structure is missed in a few per cent or more. In 25 cases, 1.3 to 2 times the area moved the energy by 0.02 eV on average (1%), and 0.19 at most. In 27 cases on nine crystalline faces, a slab half as thick again moved it by 0.01 eV on average (1%) and 0.08 at most, but on rutile TiO₂(110) the thickness moved it by up to 0.3 eV (12%)."}, "adsorption_energy_eV": {"CCSD(T)-corrected": -0.68, "RPA+rSE": -0.77, "RPA": -0.6, "r²SCAN+rVV10": -0.81, "rev-vdW-DF2": -0.82, "RPBE-D3": -0.72, "HSE06-D3": -0.79, "ωB97M-V": -0.64}, "agreement": "All the methods agree on the sign.", "by_how_much_each_binds_more_than_that_CCSD(T)_value_percent": {"RPA+rSE": 13, "RPA": -12, "r²SCAN+rVV10": 19, "rev-vdW-DF2": 21, "RPBE-D3": 6, "HSE06-D3": 16, "ωB97M-V": -6}, "parts_of_RPA+rSE_eV": {"without_correlation": 0.49, "RPA_correlation": -1.09, "single_excitations": -0.17}, "the_cluster": {"adsorption_energy_on_it_alone_eV": {"r²SCAN+rVV10": -0.34, "ωB97M-V": -0.17, "Hartree–Fock": 0.59, "MP2": -0.27, "RPA": -0.12, "RPA+rSE": -0.27, "CCSD(T)": -0.19}, "the_slab's_CCSD(T)_value_with_r²SCAN+rVV10_in_place_of_RPA+rSE_eV": -0.66, "whole_counterpoise_correction_of_extrapolated_MP2_eV": 0.021, "largest_T1_diagnostic": 0.012, "structure": {"about": "In Å, with z along the outward normal. The cluster's last 12 H are its caps.", "adsorbate": ["C 0.00 0.00 0.00", "N 0.02 -0.90 -1.16", "C 0.34 -2.30 -0.83", "H -0.25 1.00 -0.34", "H -0.73 -0.33 0.74", "H 0.99 0.02 0.45", "H -0.88 -0.87 -1.66", "H 0.31 -2.89 -1.74", "H -0.37 -2.71 -0.11", "H 1.35 -2.34 -0.42"], "cluster": ["Si 0.32 -2.58 -5.68", "Si -0.64 2.10 -5.70", "O 1.36 -1.49 -5.12", "O 0.43 3.17 -5.16", "O -0.19 -3.43 -4.39", "O -1.13 1.24 -4.41", "O 3.65 -0.35 -4.53", "Si -1.43 -4.37 -3.96", "Si -2.47 0.46 -3.95", "Si 3.19 -5.93 -3.94", "Si 2.35 -1.09 -3.88", "Si 1.38 3.57 -3.90", "O -2.41 -3.49 -2.97", "O -3.34 1.47 -3.00", "O 2.24 -5.03 -2.95", "O 1.64 -0.10 -2.86", "H -3.36 -3.73 -2.99", "H -4.30 1.27 -2.97", "H 1.29 -5.23 -3.00", "H 0.79 -0.52 -1.95", "O -2.02 -0.84 -3.09", "O 3.05 -2.39 -3.17", "O 2.15 2.37 -3.15", "O -0.70 -5.60 -3.21", "H -2.33 -1.76 -3.18", "H 2.63 -3.27 -3.08", "H 1.86 1.39 -3.03", "H -1.10 -6.48 -3.07", "H 0.97 -3.44 -6.70", "H -0.88 -1.98 -6.32", "H 0.00 1.26 -6.74", "H -1.82 2.75 -6.31", "H 3.85 0.20 -5.29", "H -2.24 -4.71 -5.16", "H -3.26 0.15 -5.17", "H 2.36 -6.27 -5.13", "H 4.34 -5.09 -4.38", "H 3.87 -7.06 -3.26", "H 2.49 4.42 -4.40", "H 0.55 4.41 -3.02"]}}, "run_times": ["r²SCAN+rVV10 and ωB97M-V on capped clusters or the free adsorbate, in a quadruple-zeta basis, in the DFT code (50 atoms): 14 s on one H200.", "r²SCAN+rVV10 and ωB97M-V on capped clusters or the free adsorbate, in a quadruple-zeta basis, in the DFT code (10 atoms): 5 s on 16 vCPUs (AMD EPYC).", "MP2 on capped clusters or the adsorbate, in triple- and quadruple-zeta bases, in the DFT code (50 atoms): 148 s on one H200.", "MP2 on capped clusters or the adsorbate, in triple- and quadruple-zeta bases, in the DFT code (10 atoms): 8 s on 16 vCPUs (AMD EPYC).", "the RPA on PBEsol's orbitals, for capped clusters or the adsorbate, in triple- and quadruple-zeta bases, in the DFT code (50 atoms): 172 s on one H200.", "the RPA on PBEsol's orbitals, for capped clusters or the adsorbate, in triple- and quadruple-zeta bases, in the DFT code (10 atoms): 9 s on 16 vCPUs (Intel Xeon).", "CCSD(T) on capped clusters or the free adsorbate, in a triple-zeta basis, in the DFT code (50 atoms): 54 s on one H200.", "CCSD(T) on capped clusters or the free adsorbate, in a triple-zeta basis, in the DFT code (10 atoms): 8 s on 16 vCPUs (AMD EPYC).", "the RPA on PBEsol's orbitals, in the DFT code (157 atoms): 77 s on one H200.", "the RPA on PBEsol's orbitals, in the DFT code (147 atoms): 77 s on one H100.", "the RPA on PBEsol's orbitals, for the free adsorbate, in the DFT code (10 atoms): 26 s on one H100."]}